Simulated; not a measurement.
{"material": "amorphous Ga₀.₉La₀.₁O₁.₀₉N₀.₂₇ on 4H-SiC", "family": "amorphous insulators on GaN and silicon carbide", "design": {"channel": "4H-SiC", "host": "Ga", "guest": "La", "share": 0.1, "nitrogen": 0.2}, "what": "one periodic stack of amorphous Ga₀.₉La₀.₁O₁.₀₉N₀.₂₇ and 4H-SiC(0001), with two interfaces", "formula": "Ga45La5C120H24N16O63Si120", "method": "Quenched from the melt with the learned potential PET-MAD, and partly relaxed in r²SCAN with the channel's inner planes held. The barriers use this stack's line-up, HSE06 edges for the channel, and dielectric-dependent PBE0 edges for the vibrating glass. The channel is two mirrored halves, whose backs are capped with hydrogen and face each other across a gap.", "check_against_measurements": {"summary": "Barriers for holes were compared with 18 photoemission values from three groups, mostly of simple oxides on GaN. A change of insulator within one group's values was 0.63 eV off, against 1.03 eV for predicting no change, but among the metal oxides alone it was hardly better than predicting no change. Barriers for electrons failed the same check (1.6 eV off, no better than no change), and oxynitrides, the interface's own dipole and the other properties are unchecked.", "properties": {"barrier for holes": {"bar": "missed, with an error in a change of 0.63 eV, where 0.5 was allowed and predicting no change gives 1.03", "least_change_taken_as_resolved": "0.65 eV"}}, "failed": {"barrier for electrons": "an error in a change of 1.63 eV, against a bar of 0.50 and 1.60 for predicting no change"}}, "known_limit": "Against 12 measured cases on GaN and SiC, ten of this method's conduction edges were within about 0.8 eV, as often high as low. MgO's was about 3 eV too low, and that of an oxide of Al and Ti 1.5 eV too high. So a change in the barrier for electrons between insulators was no better than predicting none.", "caveats": ["By our own rule, a cell is partly crystallised if its cations' strongest Bragg peak is over half a perfect crystal's. Glassy ones have 0.15 to 0.4 of it, and some lie between.", "The hybrid's gaps of these glasses can miss those of real films by about 2 eV either way. Silica's is 9.9 eV against a measured 8.9 (Afanas'ev and Stesmans, 2000), and MgO's barriers on GaN are 2.3 eV for holes and 0.1 for electrons, against a measured 1.2 and 2.8 (Supardan and colleagues, 2019)."], "quench_ps": 13.8, "partly_crystallised": false, "strongest_bragg_peak_of_the_cations": 0.173, "barriers_ev": {"electrons": -0.468, "holes": 1.347}, "r2scan_gap_at_one_k_point_ev": 2.262, "largest_force_left_ev_angstrom": 0.12, "structure_from_learned_potential": {"lattice_angstrom": [[9.228, 5.328, 0.0], [-9.228, 5.328, 0.0], [0.0, 0.0, 46.872]], "sites_fractional": [["Si", 0.0027, 0.5033, 0.5848], ["Si", 0.167, 0.8346, 0.5859], ["Si", 0.9978, 0.0026, 0.5865], ["Si", 0.1682, 0.3357, 0.5854], ["Si", 0.3345, 0.6685, 0.5844], ["Si", 0.3296, 0.1658, 0.5855], ["Si", 0.5022, 0.5024, 0.5826], ["Si", 0.665, 0.8359, 0.5842], ["Si", 0.4995, 0.0006, 0.5846], ["Si", 0.6685, 0.3347, 0.5842], ["Si", 0.834, 0.6691, 0.5834], ["Si", 0.8365, 0.1715, 0.5853], ["C", 0.168, 0.6692, 0.5716], ["C", 0.333, 0.0018, 0.5716], ["C", 0.1649, 0.1678, 0.5722], ["C", 0.334, 0.501, 0.5712], ["C", 0.4992, 0.8347, 0.5708], ["C", 0.4994, 0.3326, 0.5718], ["C", 0.6678, 0.6693, 0.5707], ["C", 0.8335, 0.0024, 0.5717], ["C", 0.6671, 0.1683, 0.5716], ["C", 0.8344, 0.502, 0.5711], ["C", 0.0004, 0.8364, 0.5721], ["C", 0.0035, 0.3374, 0.5714], ["Si", 0.1669, 0.6672, 0.5312], ["Si", 0.333, 0.0002, 0.5312], ["Si", 0.1658, 0.1665, 0.5314], ["Si", 0.3329, 0.4999, 0.5308], ["Si", 0.4997, 0.8337, 0.5308], ["Si", 0.4996, 0.3325, 0.5309], ["Si", 0.6671, 0.6674, 0.5305], ["Si", 0.8337, 0.0006, 0.5313], ["Si", 0.6667, 0.1668, 0.5311], ["Si", 0.8337, 0.5003, 0.5308], ["Si", 0.0002, 0.8342, 0.5313], ["Si", 0.0008, 0.3339, 0.5311], ["C", 0.1667, 0.5, 0.5176], ["C", 0.3333, 0.8333, 0.5176], ["C", 0.1667, 1.0, 0.5176], ["C", 0.3333, 0.3333, 0.5176], ["C", 0.5, 0.6667, 0.5176], ["C", 0.5, 0.1667, 0.5176], ["C", 0.6667, 0.5, 0.5176], ["C", 0.8333, 0.8333, 0.5176], ["C", 0.6667, 1.0, 0.5176], ["C", 0.8333, 0.3333, 0.5176], ["C", 0.0, 0.6667, 0.5176], ["C", 0.0, 0.1667, 0.5176], ["Si", 0.1667, 0.5, 0.4772], ["Si", 0.3333, 0.8333, 0.4772], ["Si", 0.1667, 1.0, 0.4772], ["Si", 0.3333, 0.3333, 0.4772], ["Si", 0.5, 0.6667, 0.4772], ["Si", 0.5, 0.1667, 0.4772], ["Si", 0.6667, 0.5, 0.4772], ["Si", 0.8333, 0.8333, 0.4772], ["Si", 0.6667, 1.0, 0.4772], ["Si", 0.8333, 0.3333, 0.4772], ["Si", 0.0, 0.6667, 0.4772], ["Si", 0.0, 0.1667, 0.4772], ["C", 0.1667, 0.6667, 0.4638], ["C", 0.3333, 0.0, 0.4638], ["C", 0.1667, 0.1667, 0.4638], ["C", 0.3333, 0.5, 0.4638], ["C", 0.5, 0.8333, 0.4638], ["C", 0.5, 0.3333, 0.4638], ["C", 0.6667, 0.6667, 0.4638], ["C", 0.8333, 0.0, 0.4638], ["C", 0.6667, 0.1667, 0.4638], ["C", 0.8333, 0.5, 0.4638], ["C", 0.0, 0.8333, 0.4638], ["C", 0.0, 0.3333, 0.4638], ["Si", 0.1667, 0.6667, 0.4235], ["Si", 0.3333, 0.0, 0.4235], ["Si", 0.1667, 0.1667, 0.4235], ["Si", 0.3333, 0.5, 0.4235], ["Si", 0.5, 0.8333, 0.4235], ["Si", 0.5, 0.3333, 0.4235], ["Si", 0.6667, 0.6667, 0.4235], ["Si", 0.8333, 0.0, 0.4235], ["Si", 0.6667, 0.1667, 0.4235], ["Si", 0.8333, 0.5, 0.4235], ["Si", 0.0, 0.8333, 0.4235], ["Si", 0.0, 0.3333, 0.4235], ["C", 1.0, 0.5, 0.4102], ["C", 0.1667, 0.8333, 0.4102], ["C", 0.0, 0.0, 0.4102], ["C", 0.1667, 0.3333, 0.4102], ["C", 0.3333, 0.6667, 0.4102], ["C", 0.3333, 0.1667, 0.4102], ["C", 0.5, 0.5, 0.4102], ["C", 0.6667, 0.8333, 0.4102], ["C", 0.5, 1.0, 0.4102], ["C", 0.6667, 0.3333, 0.4102], ["C", 0.8333, 0.6667, 0.4102], ["C", 0.8333, 0.1667, 0.4102], ["Si", 1.0, 0.5, 0.3698], ["Si", 0.1667, 0.8333, 0.3698], ["Si", 0.0, 0.0, 0.3698], ["Si", 0.1667, 0.3333, 0.3698], ["Si", 0.3333, 0.6667, 0.3698], ["Si", 0.3333, 0.1667, 0.3698], ["Si", 0.5, 0.5, 0.3698], ["Si", 0.6667, 0.8333, 0.3698], ["Si", 0.5, 1.0, 0.3698], ["Si", 0.6667, 0.3333, 0.3698], ["Si", 0.8333, 0.6667, 0.3698], ["Si", 0.8333, 0.1667, 0.3698], ["C", 0.1667, 0.6667, 0.3563], ["C", 0.3333, 0.0, 0.3563], ["C", 0.1667, 0.1667, 0.3563], ["C", 0.3333, 0.5, 0.3563], ["C", 0.5, 0.8333, 0.3563], ["C", 0.5, 0.3333, 0.3563], ["C", 0.6667, 0.6667, 0.3563], ["C", 0.8333, 0.0, 0.3563], ["C", 0.6667, 0.1667, 0.3563], ["C", 0.8333, 0.5, 0.3563], ["C", 0.0, 0.8333, 0.3563], ["C", 0.0, 0.3333, 0.3563], ["H", 0.1667, 0.6667, 0.3335], ["H", 0.3333, 0.0, 0.3335], ["H", 0.1667, 0.1667, 0.3335], ["H", 0.3333, 0.5, 0.3335], ["H", 0.5, 0.8333, 0.3335], ["H", 0.5, 0.3333, 0.3335], ["H", 0.6667, 0.6667, 0.3335], ["H", 0.8333, 0.0, 0.3335], ["H", 0.6667, 0.1667, 0.3335], ["H", 0.8333, 0.5, 0.3335], ["H", 0.0, 0.8333, 0.3335], ["H", 0.0, 0.3333, 0.3335], ["Si", 0.9998, 0.5065, 0.9976], ["Si", 0.1678, 0.8351, 0.9995], ["Si", 0.9998, 0.0038, 0.9983], ["Si", 0.1601, 0.33, 0.0004], ["Si", 0.3323, 0.6701, 0.0012], ["Si", 0.3311, 0.1676, 0.0005], ["Si", 0.4976, 0.5, 0.0023], ["Si", 0.6664, 0.8344, 0.9993], ["Si", 0.5037, 0.0062, 0.0011], ["Si", 0.6669, 0.3375, 0.0003], ["Si", 0.8334, 0.6696, 0.0002], ["Si", 0.8322, 0.1688, 0.9982], ["C", 0.165, 0.6689, 0.0134], ["C", 0.333, 0.0003, 0.0132], ["C", 0.1642, 0.1667, 0.0137], ["C", 0.3287, 0.5002, 0.0135], ["C", 0.5013, 0.8366, 0.0134], ["C", 0.499, 0.3337, 0.0147], ["C", 0.6668, 0.6691, 0.0135], ["C", 0.833, 0.003, 0.0123], ["C", 0.6696, 0.1706, 0.0133], ["C", 0.8348, 0.504, 0.0131], ["C", 0.002, 0.8376, 0.0123], ["C", 0.9961, 0.3366, 0.0121], ["Si", 0.1657, 0.6668, 0.0536], ["Si", 0.3329, 0.9996, 0.0537], ["Si", 0.166, 0.1664, 0.0537], ["Si", 0.332, 0.4996, 0.0539], ["Si", 0.5006, 0.834, 0.0538], ["Si", 0.5, 0.3332, 0.0542], ["Si", 0.6671, 0.6673, 0.0538], ["Si", 0.8334, 0.0009, 0.0531], ["Si", 0.6678, 0.1673, 0.0537], ["Si", 0.834, 0.5008, 0.0534], ["Si", 0.0008, 0.8345, 0.0533], ["Si", 0.9987, 0.3339, 0.0531], ["C", 0.1667, 0.5, 0.067], ["C", 0.3333, 0.8333, 0.067], ["C", 0.1667, 1.0, 0.067], ["C", 0.3333, 0.3333, 0.067], ["C", 0.5, 0.6667, 0.067], ["C", 0.5, 0.1667, 0.067], ["C", 0.6667, 0.5, 0.067], ["C", 0.8333, 0.8333, 0.067], ["C", 0.6667, 1.0, 0.067], ["C", 0.8333, 0.3333, 0.067], ["C", 0.0, 0.6667, 0.067], ["C", 0.0, 0.1667, 0.067], ["Si", 0.1667, 0.5, 0.1074], ["Si", 0.3333, 0.8333, 0.1074], ["Si", 0.1667, 1.0, 0.1074], ["Si", 0.3333, 0.3333, 0.1074], ["Si", 0.5, 0.6667, 0.1074], ["Si", 0.5, 0.1667, 0.1074], ["Si", 0.6667, 0.5, 0.1074], ["Si", 0.8333, 0.8333, 0.1074], ["Si", 0.6667, 1.0, 0.1074], ["Si", 0.8333, 0.3333, 0.1074], ["Si", 0.0, 0.6667, 0.1074], ["Si", 0.0, 0.1667, 0.1074], ["C", 0.1667, 0.6667, 0.1209], ["C", 0.3333, 0.0, 0.1209], ["C", 0.1667, 0.1667, 0.1209], ["C", 0.3333, 0.5, 0.1209], ["C", 0.5, 0.8333, 0.1209], ["C", 0.5, 0.3333, 0.1209], ["C", 0.6667, 0.6667, 0.1209], ["C", 0.8333, 0.0, 0.1209], ["C", 0.6667, 0.1667, 0.1209], ["C", 0.8333, 0.5, 0.1209], ["C", 0.0, 0.8333, 0.1209], ["C", 0.0, 0.3333, 0.1209], ["Si", 0.1667, 0.6667, 0.1612], ["Si", 0.3333, 0.0, 0.1612], ["Si", 0.1667, 0.1667, 0.1612], ["Si", 0.3333, 0.5, 0.1612], ["Si", 0.5, 0.8333, 0.1612], ["Si", 0.5, 0.3333, 0.1612], ["Si", 0.6667, 0.6667, 0.1612], ["Si", 0.8333, 0.0, 0.1612], ["Si", 0.6667, 0.1667, 0.1612], ["Si", 0.8333, 0.5, 0.1612], ["Si", 0.0, 0.8333, 0.1612], ["Si", 0.0, 0.3333, 0.1612], ["C", 1.0, 0.5, 0.1745], ["C", 0.1667, 0.8333, 0.1745], ["C", 0.0, 0.0, 0.1745], ["C", 0.1667, 0.3333, 0.1745], ["C", 0.3333, 0.6667, 0.1745], ["C", 0.3333, 0.1667, 0.1745], ["C", 0.5, 0.5, 0.1745], ["C", 0.6667, 0.8333, 0.1745], ["C", 0.5, 1.0, 0.1745], ["C", 0.6667, 0.3333, 0.1745], ["C", 0.8333, 0.6667, 0.1745], ["C", 0.8333, 0.1667, 0.1745], ["Si", 1.0, 0.5, 0.2149], ["Si", 0.1667, 0.8333, 0.2149], ["Si", 0.0, 0.0, 0.2149], ["Si", 0.1667, 0.3333, 0.2149], ["Si", 0.3333, 0.6667, 0.2149], ["Si", 0.3333, 0.1667, 0.2149], ["Si", 0.5, 0.5, 0.2149], ["Si", 0.6667, 0.8333, 0.2149], ["Si", 0.5, 1.0, 0.2149], ["Si", 0.6667, 0.3333, 0.2149], ["Si", 0.8333, 0.6667, 0.2149], ["Si", 0.8333, 0.1667, 0.2149], ["C", 0.1667, 0.6667, 0.2283], ["C", 0.3333, 0.0, 0.2283], ["C", 0.1667, 0.1667, 0.2283], ["C", 0.3333, 0.5, 0.2283], ["C", 0.5, 0.8333, 0.2283], ["C", 0.5, 0.3333, 0.2283], ["C", 0.6667, 0.6667, 0.2283], ["C", 0.8333, 0.0, 0.2283], ["C", 0.6667, 0.1667, 0.2283], ["C", 0.8333, 0.5, 0.2283], ["C", 0.0, 0.8333, 0.2283], ["C", 0.0, 0.3333, 0.2283], ["H", 0.1667, 0.6667, 0.2512], ["H", 0.3333, 0.0, 0.2512], ["H", 0.1667, 0.1667, 0.2512], ["H", 0.3333, 0.5, 0.2512], ["H", 0.5, 0.8333, 0.2512], ["H", 0.5, 0.3333, 0.2512], ["H", 0.6667, 0.6667, 0.2512], ["H", 0.8333, 0.0, 0.2512], ["H", 0.6667, 0.1667, 0.2512], ["H", 0.8333, 0.5, 0.2512], ["H", 0.0, 0.8333, 0.2512], ["H", 0.0, 0.3333, 0.2512], ["N", 0.3234, 0.5533, 0.884], ["Ga", 0.8514, 0.3338, 0.6401], ["Ga", 0.9976, 0.8367, 0.6389], ["O", 0.341, 0.6608, 0.6195], ["Ga", 0.3315, 0.9952, 0.6392], ["Ga", 0.5252, 0.2843, 0.8912], ["O", 0.5753, 0.8216, 0.7312], ["N", 0.0074, 0.7821, 0.6764], ["O", 0.1335, 0.5012, 0.7811], ["Ga", 0.494, 0.3302, 0.9517], ["Ga", 0.0259, 0.3749, 0.8111], ["O", 0.4002, 0.1471, 0.8265], ["O", 0.6698, 0.827, 0.9645], ["O", 0.4865, 0.9892, 0.6197], ["N", 0.4485, 0.848, 0.9157], ["N", 0.5621, 0.0756, 0.7764], ["O", 0.3704, 0.9038, 0.7296], ["La", 0.1255, 0.645, 0.6628], ["O", 0.4876, 0.4886, 0.9678], ["Ga", 0.0671, 0.8004, 0.8107], ["Ga", 0.0289, 0.7599, 0.8778], ["O", 0.9039, 0.6991, 0.9133], ["Ga", 0.3611, 0.5026, 0.6401], ["Ga", 0.7354, 0.8115, 0.7492], ["O", 0.1774, 0.8295, 0.9627], ["O", 0.3837, 0.4794, 0.7592], ["N", 0.8444, 0.1803, 0.6211], ["La", 0.3137, 0.4876, 0.9349], ["Ga", 0.0395, 0.0902, 0.8295], ["O", 0.5816, 0.1952, 0.6989], ["Ga", 0.1329, 0.0679, 0.7657], ["O", 0.6887, 0.66, 0.8105], ["O", 0.3628, 0.4688, 0.8197], ["N", 0.1082, 0.2418, 0.9072], ["Ga", 0.5156, 0.5791, 0.8828], ["N", 0.8269, 0.8478, 0.7139], ["Ga", 0.9963, 0.1545, 0.9413], ["O", 0.0075, 0.5244, 0.9625], ["O", 0.5108, 0.0129, 0.9655], ["O", 0.8476, 0.6797, 0.9653], ["Ga", 0.5077, 0.8338, 0.6473], ["O", 0.1187, 0.95, 0.7349], ["La", 0.8218, 0.5973, 0.7091], ["Ga", 0.3985, 0.0744, 0.7898], ["Ga", 0.47, 0.3684, 0.759], ["N", 0.9918, 0.0035, 0.6246], ["O", 0.6363, 0.2165, 0.9071], ["Ga", 0.836, 0.9084, 0.8782], ["O", 0.5131, 0.507, 0.6183], ["O", 0.3395, 0.0961, 0.6742], ["N", 0.8869, 0.4194, 0.6755], ["O", 0.0565, 0.2189, 0.8021], ["O", 0.827, 0.1399, 0.7168], ["O", 0.8494, 0.2621, 0.7916], ["O", 0.8074, 0.9331, 0.9172], ["Ga", 0.4695, 0.2934, 0.6844], ["Ga", 0.3301, 0.739, 0.885], ["O", 0.2356, 0.8837, 0.784], ["Ga", 0.1693, 0.1839, 0.6478], ["O", 0.1297, 0.4165, 0.7181], ["O", 0.1642, 0.8514, 0.8452], ["O", 0.0874, 0.6566, 0.7268], ["Ga", 0.8997, 0.1322, 0.7756], ["Ga", 0.0173, 0.938, 0.6988], ["O", 0.1393, 0.3145, 0.9657], ["N", 0.6616, 0.3363, 0.9642], ["O", 0.6301, 0.4777, 0.6733], ["Ga", 0.7589, 0.5835, 0.7848], ["Ga", 0.8213, 0.0154, 0.6401], ["O", 0.9054, 0.6576, 0.8483], ["La", 0.6166, 0.8483, 0.8237], ["Ga", 0.0307, 0.2178, 0.711], ["O", 0.8288, 0.6678, 0.6196], ["Ga", 0.717, 0.6084, 0.8467], ["N", 0.549, 0.4278, 0.8624], ["Ga", 0.7851, 0.7478, 0.9353], ["Ga", 0.7826, 0.2812, 0.7041], ["O", 0.4191, 0.6473, 0.6674], ["Ga", 0.501, 0.8994, 0.7577], ["Ga", 0.0345, 0.4813, 0.7449], ["O", 0.3183, 0.1568, 0.6209], ["O", 0.1995, 0.2247, 0.853], ["Ga", 0.3299, 0.5513, 0.7886], ["O", 0.4375, 0.3529, 0.9164], ["O", 0.6209, 0.3811, 0.7821], ["O", 0.5894, 0.6551, 0.921], ["O", 0.4277, 0.8768, 0.8549], ["N", 0.6738, 0.9691, 0.6672], ["O", 0.827, 0.1669, 0.9611], ["O", 0.6807, 0.3496, 0.6199], ["Ga", 0.6722, 0.1945, 0.9438], ["O", 0.3332, 0.3532, 0.6668], ["O", 0.659, 0.8395, 0.619], ["Ga", 0.3492, 0.9964, 0.8535], ["O", 0.7652, 0.9397, 0.7788], ["O", 0.3651, 0.8702, 0.6674], ["O", 0.3341, 0.6811, 0.9664], ["O", 0.1909, 0.344, 0.6212], ["O", 0.4402, 0.7517, 0.7858], ["O", 0.8624, 0.0219, 0.8461], ["Ga", 0.3528, 0.8513, 0.9474], ["Ga", 0.672, 0.5052, 0.6364], ["N", 0.0496, 0.1134, 0.681], ["O", 0.6942, 0.6223, 0.7513], ["Ga", 0.7293, 0.9433, 0.7018], ["O", 0.4685, 0.3684, 0.7198], ["O", 0.3426, 0.1055, 0.8847], ["N", 0.6696, 0.7423, 0.8649], ["O", 0.0357, 0.1503, 0.7486], ["O", 0.0469, 0.4121, 0.8482], ["O", 0.9944, 0.0089, 0.9634], ["La", 0.3917, 0.5405, 0.7119], ["Ga", 0.0179, 0.6704, 0.9395], ["O", 0.9998, 0.5023, 0.6197], ["Ga", 0.4299, 0.0087, 0.6962], ["Ga", 0.1851, 0.827, 0.7458], ["Ga", 0.1788, 0.127, 0.8901], ["O", 0.3322, 0.1701, 0.9661], ["O", 0.953, 0.6554, 0.7861], ["Ga", 0.394, 0.3283, 0.835], ["Ga", 0.7069, 0.2684, 0.7684], ["Ga", 0.6077, 0.8437, 0.9276], ["O", 0.027, 0.9417, 0.8808], ["Ga", 0.1554, 0.375, 0.8725], ["N", 0.8295, 0.3915, 0.7393], ["N", 0.1624, 0.8348, 0.6226], ["O", 0.0551, 0.9723, 0.8018], ["O", 0.1486, 0.718, 0.9019], ["O", 0.3283, 0.1858, 0.7721]]}, "structure_after_r2scan": {"lattice_angstrom": [[9.228, 5.328, 0.0], [-9.228, 5.328, 0.0], [0.0, 0.0, 46.872]], "sites_fractional": [["Si", 0.0016, 0.4999, 0.5846], ["Si", 0.1666, 0.8314, 0.5856], ["Si", 0.9971, 0.9989, 0.5866], ["Si", 0.1675, 0.3328, 0.5855], ["Si", 0.3349, 0.6667, 0.5845], ["Si", 0.329, 0.1626, 0.5855], ["Si", 0.5018, 0.5, 0.5828], ["Si", 0.6639, 0.8324, 0.5837], ["Si", 0.4992, 0.9985, 0.5845], ["Si", 0.668, 0.3319, 0.584], ["Si", 0.8329, 0.6658, 0.5834], ["Si", 0.835, 0.1675, 0.5854], ["C", 0.1677, 0.6661, 0.5716], ["C", 0.3325, 0.9994, 0.5714], ["C", 0.1644, 0.1652, 0.5723], ["C", 0.3337, 0.4988, 0.5714], ["C", 0.4988, 0.8327, 0.5706], ["C", 0.4988, 0.3304, 0.5719], ["C", 0.667, 0.6664, 0.5706], ["C", 0.833, 0.9993, 0.5716], ["C", 0.6668, 0.166, 0.5715], ["C", 0.8339, 0.4996, 0.5709], ["C", 0.9997, 0.8333, 0.572], ["C", 0.0024, 0.3341, 0.5715], ["Si", 0.1669, 0.6667, 0.5312], ["Si", 0.333, 0.9998, 0.5312], ["Si", 0.1656, 0.166, 0.5315], ["Si", 0.3329, 0.4996, 0.5309], ["Si", 0.4995, 0.8333, 0.5308], ["Si", 0.4995, 0.332, 0.5311], ["Si", 0.6669, 0.6668, 0.5305], ["Si", 0.8337, 0.0001, 0.5313], ["Si", 0.6666, 0.1664, 0.5311], ["Si", 0.8336, 0.4999, 0.5308], ["Si", 1.0, 0.8336, 0.5313], ["Si", 0.0007, 0.3334, 0.5312], ["C", 0.1667, 0.5, 0.5176], ["C", 0.3333, 0.8333, 0.5176], ["C", 0.1667, 1.0, 0.5176], ["C", 0.3333, 0.3333, 0.5176], ["C", 0.5, 0.6667, 0.5176], ["C", 0.5, 0.1667, 0.5176], ["C", 0.6667, 0.5, 0.5176], ["C", 0.8333, 0.8333, 0.5176], ["C", 0.6667, 1.0, 0.5176], ["C", 0.8333, 0.3333, 0.5176], ["C", 0.0, 0.6667, 0.5176], ["C", 0.0, 0.1667, 0.5176], ["Si", 0.1667, 0.5, 0.4772], ["Si", 0.3333, 0.8333, 0.4772], ["Si", 0.1667, 1.0, 0.4772], ["Si", 0.3333, 0.3333, 0.4772], ["Si", 0.5, 0.6667, 0.4772], ["Si", 0.5, 0.1667, 0.4772], ["Si", 0.6667, 0.5, 0.4772], ["Si", 0.8333, 0.8333, 0.4772], ["Si", 0.6667, 1.0, 0.4772], ["Si", 0.8333, 0.3333, 0.4772], ["Si", 0.0, 0.6667, 0.4772], ["Si", 0.0, 0.1667, 0.4772], ["C", 0.1667, 0.6667, 0.4638], ["C", 0.3333, 0.0, 0.4638], ["C", 0.1667, 0.1667, 0.4638], ["C", 0.3333, 0.5, 0.4638], ["C", 0.5, 0.8333, 0.4638], ["C", 0.5, 0.3333, 0.4638], ["C", 0.6667, 0.6667, 0.4638], ["C", 0.8333, 0.0, 0.4638], ["C", 0.6667, 0.1667, 0.4638], ["C", 0.8333, 0.5, 0.4638], ["C", 0.0, 0.8333, 0.4638], ["C", 0.0, 0.3333, 0.4638], ["Si", 0.1667, 0.6667, 0.4235], ["Si", 0.3333, 0.0, 0.4235], ["Si", 0.1667, 0.1667, 0.4235], ["Si", 0.3333, 0.5, 0.4235], ["Si", 0.5, 0.8333, 0.4235], ["Si", 0.5, 0.3333, 0.4235], ["Si", 0.6667, 0.6667, 0.4235], ["Si", 0.8333, 0.0, 0.4235], ["Si", 0.6667, 0.1667, 0.4235], ["Si", 0.8333, 0.5, 0.4235], ["Si", 0.0, 0.8333, 0.4235], ["Si", 0.0, 0.3333, 0.4235], ["C", 1.0, 0.5, 0.4102], ["C", 0.1667, 0.8333, 0.4102], ["C", 0.0, 0.0, 0.4102], ["C", 0.1667, 0.3333, 0.4102], ["C", 0.3333, 0.6667, 0.4102], ["C", 0.3333, 0.1667, 0.4102], ["C", 0.5, 0.5, 0.4102], ["C", 0.6667, 0.8333, 0.4102], ["C", 0.5, 1.0, 0.4102], ["C", 0.6667, 0.3333, 0.4102], ["C", 0.8333, 0.6667, 0.4102], ["C", 0.8333, 0.1667, 0.4102], ["Si", 1.0, 0.5, 0.3698], ["Si", 0.1667, 0.8333, 0.3698], ["Si", 0.0, 0.0, 0.3698], ["Si", 0.1667, 0.3333, 0.3698], ["Si", 0.3333, 0.6667, 0.3698], ["Si", 0.3333, 0.1667, 0.3698], ["Si", 0.5, 0.5, 0.3698], ["Si", 0.6667, 0.8333, 0.3698], ["Si", 0.5, 1.0, 0.3698], ["Si", 0.6667, 0.3333, 0.3698], ["Si", 0.8333, 0.6667, 0.3698], ["Si", 0.8333, 0.1667, 0.3698], ["C", 0.1667, 0.6667, 0.3563], ["C", 0.3333, 0.0, 0.3563], ["C", 0.1667, 0.1667, 0.3563], ["C", 0.3333, 0.5, 0.3563], ["C", 0.5, 0.8333, 0.3563], ["C", 0.5, 0.3333, 0.3563], ["C", 0.6667, 0.6667, 0.3563], ["C", 0.8333, 0.0, 0.3563], ["C", 0.6667, 0.1667, 0.3563], ["C", 0.8333, 0.5, 0.3563], ["C", 0.0, 0.8333, 0.3563], ["C", 0.0, 0.3333, 0.3563], ["H", 0.1667, 0.6667, 0.3335], ["H", 0.3333, 0.0, 0.3335], ["H", 0.1667, 0.1667, 0.3335], ["H", 0.3333, 0.5, 0.3335], ["H", 0.5, 0.8333, 0.3335], ["H", 0.5, 0.3333, 0.3335], ["H", 0.6667, 0.6667, 0.3335], ["H", 0.8333, 0.0, 0.3335], ["H", 0.6667, 0.1667, 0.3335], ["H", 0.8333, 0.5, 0.3335], ["H", 0.0, 0.8333, 0.3335], ["H", 0.0, 0.3333, 0.3335], ["Si", 0.0003, 0.5032, 0.9982], ["Si", 0.1681, 0.8328, 0.9992], ["Si", 0.9999, 0.0014, 0.9988], ["Si", 0.1607, 0.3286, 0.0009], ["Si", 0.3325, 0.6678, 0.0014], ["Si", 0.3312, 0.1665, 0.0002], ["Si", 0.4981, 0.4979, 0.0022], ["Si", 0.6659, 0.8324, 0.9995], ["Si", 0.5029, 0.0034, 0.001], ["Si", 0.6674, 0.3353, 0.0002], ["Si", 0.8339, 0.6676, 1.0], ["Si", 0.8327, 0.1661, 0.9985], ["C", 0.1654, 0.6671, 0.0134], ["C", 0.3329, 0.9991, 0.0128], ["C", 0.1648, 0.1652, 0.0138], ["C", 0.3297, 0.4988, 0.0135], ["C", 0.5008, 0.8348, 0.0135], ["C", 0.4995, 0.3321, 0.0146], ["C", 0.667, 0.667, 0.0134], ["C", 0.8329, 0.0006, 0.0125], ["C", 0.6693, 0.1681, 0.0132], ["C", 0.8348, 0.5021, 0.013], ["C", 0.0021, 0.8352, 0.0122], ["C", 0.9964, 0.3342, 0.0124], ["Si", 0.1657, 0.6666, 0.0536], ["Si", 0.3328, 0.9993, 0.0535], ["Si", 0.1662, 0.1661, 0.0537], ["Si", 0.3322, 0.4994, 0.0539], ["Si", 0.5006, 0.8338, 0.0538], ["Si", 0.5, 0.3329, 0.0541], ["Si", 0.6672, 0.6668, 0.0537], ["Si", 0.8333, 0.0005, 0.0532], ["Si", 0.6677, 0.1668, 0.0536], ["Si", 0.8338, 0.5004, 0.0534], ["Si", 0.0009, 0.834, 0.0532], ["Si", 0.9986, 0.3334, 0.0532], ["C", 0.1667, 0.5, 0.067], ["C", 0.3333, 0.8333, 0.067], ["C", 0.1667, 1.0, 0.067], ["C", 0.3333, 0.3333, 0.067], ["C", 0.5, 0.6667, 0.067], ["C", 0.5, 0.1667, 0.067], ["C", 0.6667, 0.5, 0.067], ["C", 0.8333, 0.8333, 0.067], ["C", 0.6667, 1.0, 0.067], ["C", 0.8333, 0.3333, 0.067], ["C", 0.0, 0.6667, 0.067], ["C", 0.0, 0.1667, 0.067], ["Si", 0.1667, 0.5, 0.1074], ["Si", 0.3333, 0.8333, 0.1074], ["Si", 0.1667, 1.0, 0.1074], ["Si", 0.3333, 0.3333, 0.1074], ["Si", 0.5, 0.6667, 0.1074], ["Si", 0.5, 0.1667, 0.1074], ["Si", 0.6667, 0.5, 0.1074], ["Si", 0.8333, 0.8333, 0.1074], ["Si", 0.6667, 1.0, 0.1074], ["Si", 0.8333, 0.3333, 0.1074], ["Si", 0.0, 0.6667, 0.1074], ["Si", 0.0, 0.1667, 0.1074], ["C", 0.1667, 0.6667, 0.1209], ["C", 0.3333, 0.0, 0.1209], ["C", 0.1667, 0.1667, 0.1209], ["C", 0.3333, 0.5, 0.1209], ["C", 0.5, 0.8333, 0.1209], ["C", 0.5, 0.3333, 0.1209], ["C", 0.6667, 0.6667, 0.1209], ["C", 0.8333, 0.0, 0.1209], ["C", 0.6667, 0.1667, 0.1209], ["C", 0.8333, 0.5, 0.1209], ["C", 0.0, 0.8333, 0.1209], ["C", 0.0, 0.3333, 0.1209], ["Si", 0.1667, 0.6667, 0.1612], ["Si", 0.3333, 0.0, 0.1612], ["Si", 0.1667, 0.1667, 0.1612], ["Si", 0.3333, 0.5, 0.1612], ["Si", 0.5, 0.8333, 0.1612], ["Si", 0.5, 0.3333, 0.1612], ["Si", 0.6667, 0.6667, 0.1612], ["Si", 0.8333, 0.0, 0.1612], ["Si", 0.6667, 0.1667, 0.1612], ["Si", 0.8333, 0.5, 0.1612], ["Si", 0.0, 0.8333, 0.1612], ["Si", 0.0, 0.3333, 0.1612], ["C", 1.0, 0.5, 0.1745], ["C", 0.1667, 0.8333, 0.1745], ["C", 0.0, 0.0, 0.1745], ["C", 0.1667, 0.3333, 0.1745], ["C", 0.3333, 0.6667, 0.1745], ["C", 0.3333, 0.1667, 0.1745], ["C", 0.5, 0.5, 0.1745], ["C", 0.6667, 0.8333, 0.1745], ["C", 0.5, 1.0, 0.1745], ["C", 0.6667, 0.3333, 0.1745], ["C", 0.8333, 0.6667, 0.1745], ["C", 0.8333, 0.1667, 0.1745], ["Si", 1.0, 0.5, 0.2149], ["Si", 0.1667, 0.8333, 0.2149], ["Si", 0.0, 0.0, 0.2149], ["Si", 0.1667, 0.3333, 0.2149], ["Si", 0.3333, 0.6667, 0.2149], ["Si", 0.3333, 0.1667, 0.2149], ["Si", 0.5, 0.5, 0.2149], ["Si", 0.6667, 0.8333, 0.2149], ["Si", 0.5, 1.0, 0.2149], ["Si", 0.6667, 0.3333, 0.2149], ["Si", 0.8333, 0.6667, 0.2149], ["Si", 0.8333, 0.1667, 0.2149], ["C", 0.1667, 0.6667, 0.2283], ["C", 0.3333, 0.0, 0.2283], ["C", 0.1667, 0.1667, 0.2283], ["C", 0.3333, 0.5, 0.2283], ["C", 0.5, 0.8333, 0.2283], ["C", 0.5, 0.3333, 0.2283], ["C", 0.6667, 0.6667, 0.2283], ["C", 0.8333, 0.0, 0.2283], ["C", 0.6667, 0.1667, 0.2283], ["C", 0.8333, 0.5, 0.2283], ["C", 0.0, 0.8333, 0.2283], ["C", 0.0, 0.3333, 0.2283], ["H", 0.1667, 0.6667, 0.2512], ["H", 0.3333, 0.0, 0.2512], ["H", 0.1667, 0.1667, 0.2512], ["H", 0.3333, 0.5, 0.2512], ["H", 0.5, 0.8333, 0.2512], ["H", 0.5, 0.3333, 0.2512], ["H", 0.6667, 0.6667, 0.2512], ["H", 0.8333, 0.0, 0.2512], ["H", 0.6667, 0.1667, 0.2512], ["H", 0.8333, 0.5, 0.2512], ["H", 0.0, 0.8333, 0.2512], ["H", 0.0, 0.3333, 0.2512], ["N", 0.3267, 0.5362, 0.884], ["Ga", 0.8485, 0.3261, 0.6399], ["Ga", 0.998, 0.8284, 0.639], ["O", 0.3443, 0.6597, 0.6197], ["Ga", 0.3323, 0.9864, 0.6389], ["Ga", 0.527, 0.2669, 0.891], ["O", 0.5783, 0.8014, 0.7313], ["N", 0.0097, 0.7671, 0.6758], ["O", 0.1348, 0.4793, 0.7818], ["Ga", 0.4969, 0.3275, 0.9513], ["Ga", 0.0265, 0.3527, 0.8117], ["O", 0.3995, 0.1248, 0.8266], ["O", 0.6672, 0.8241, 0.965], ["O", 0.4882, 0.9883, 0.6194], ["N", 0.4509, 0.8338, 0.9158], ["N", 0.5624, 0.0526, 0.7764], ["O", 0.3739, 0.886, 0.7289], ["La", 0.1296, 0.6328, 0.6617], ["O", 0.4874, 0.4835, 0.9676], ["Ga", 0.0651, 0.7743, 0.8114], ["Ga", 0.0322, 0.7408, 0.8777], ["O", 0.9058, 0.6793, 0.9128], ["Ga", 0.3569, 0.4863, 0.6407], ["Ga", 0.7391, 0.7915, 0.7488], ["O", 0.1788, 0.8239, 0.9622], ["O", 0.3868, 0.4564, 0.7596], ["N", 0.8409, 0.1714, 0.6213], ["La", 0.3147, 0.4829, 0.9354], ["Ga", 0.0421, 0.0678, 0.8304], ["O", 0.5874, 0.1802, 0.6982], ["Ga", 0.1303, 0.04, 0.7664], ["O", 0.6843, 0.6321, 0.8101], ["O", 0.3593, 0.4454, 0.8202], ["N", 0.1119, 0.2275, 0.9077], ["Ga", 0.5173, 0.5543, 0.8836], ["N", 0.8289, 0.8298, 0.7133], ["Ga", 0.0055, 0.153, 0.9422], ["O", 0.0083, 0.516, 0.963], ["O", 0.5096, 0.0081, 0.9652], ["O", 0.8501, 0.6754, 0.9649], ["Ga", 0.5014, 0.8148, 0.647], ["O", 0.1156, 0.9239, 0.7354], ["La", 0.8277, 0.5807, 0.7089], ["Ga", 0.3979, 0.0486, 0.7901], ["Ga", 0.4668, 0.3401, 0.7588], ["N", 0.9902, 0.996, 0.6249], ["O", 0.6408, 0.2044, 0.9073], ["Ga", 0.8361, 0.8857, 0.8779], ["O", 0.5132, 0.5039, 0.6186], ["O", 0.3441, 0.0827, 0.6742], ["N", 0.8902, 0.4059, 0.6758], ["O", 0.0573, 0.1966, 0.8032], ["O", 0.8292, 0.1206, 0.7162], ["O", 0.8509, 0.2404, 0.7918], ["O", 0.8082, 0.9114, 0.9167], ["Ga", 0.4731, 0.2781, 0.684], ["Ga", 0.3353, 0.7232, 0.885], ["O", 0.2347, 0.8589, 0.784], ["Ga", 0.1675, 0.1704, 0.6479], ["O", 0.1315, 0.395, 0.7196], ["O", 0.1682, 0.8298, 0.8456], ["O", 0.0906, 0.6352, 0.7272], ["Ga", 0.9011, 0.1087, 0.777], ["Ga", 0.0206, 0.9208, 0.699], ["O", 0.1409, 0.3142, 0.966], ["N", 0.6621, 0.3313, 0.9639], ["O", 0.6312, 0.4655, 0.6733], ["Ga", 0.7575, 0.5585, 0.7843], ["Ga", 0.8137, 0.003, 0.6394], ["O", 0.9089, 0.6421, 0.8477], ["La", 0.6174, 0.8231, 0.8235], ["Ga", 0.033, 0.1968, 0.7123], ["O", 0.8273, 0.6628, 0.6195], ["Ga", 0.7177, 0.5852, 0.8461], ["N", 0.5507, 0.4065, 0.8618], ["Ga", 0.7863, 0.7301, 0.9336], ["Ga", 0.7879, 0.2649, 0.7042], ["O", 0.4029, 0.6263, 0.6683], ["Ga", 0.5026, 0.8774, 0.7576], ["Ga", 0.0348, 0.4599, 0.7457], ["O", 0.3153, 0.1486, 0.6209], ["O", 0.2016, 0.2047, 0.8538], ["Ga", 0.3307, 0.5279, 0.7887], ["O", 0.4462, 0.3484, 0.9153], ["O", 0.6195, 0.3566, 0.7816], ["O", 0.5908, 0.6422, 0.9213], ["O", 0.4323, 0.8593, 0.8549], ["N", 0.6681, 0.9476, 0.6673], ["O", 0.8292, 0.1636, 0.9615], ["O", 0.6804, 0.3449, 0.6198], ["Ga", 0.6747, 0.1883, 0.9444], ["O", 0.3352, 0.3382, 0.6664], ["O", 0.6572, 0.832, 0.6184], ["Ga", 0.3514, 0.9778, 0.854], ["O", 0.7668, 0.9159, 0.7792], ["O", 0.3645, 0.8571, 0.6665], ["O", 0.3333, 0.6753, 0.9664], ["O", 0.1888, 0.3377, 0.6213], ["O", 0.4408, 0.7289, 0.7857], ["O", 0.8629, 0.9993, 0.8461], ["Ga", 0.3555, 0.8444, 0.947], ["Ga", 0.6714, 0.4996, 0.6363], ["N", 0.0585, 0.0989, 0.6822], ["O", 0.7001, 0.6031, 0.7507], ["Ga", 0.7306, 0.9245, 0.7015], ["O", 0.4665, 0.3454, 0.7197], ["O", 0.3442, 0.0871, 0.8854], ["N", 0.6713, 0.7175, 0.865], ["O", 0.0338, 0.124, 0.7496], ["O", 0.0434, 0.3865, 0.849], ["O", 0.9981, 0.0064, 0.9639], ["La", 0.3907, 0.5178, 0.7122], ["Ga", 0.0212, 0.6612, 0.94], ["O", 0.9969, 0.4957, 0.6195], ["Ga", 0.4361, 0.9936, 0.6955], ["Ga", 0.1896, 0.8068, 0.7456], ["Ga", 0.1793, 0.1086, 0.8908], ["O", 0.3327, 0.1709, 0.9657], ["O", 0.951, 0.6295, 0.7868], ["Ga", 0.3948, 0.3073, 0.835], ["Ga", 0.7076, 0.2451, 0.7686], ["Ga", 0.6101, 0.8309, 0.928], ["O", 0.0296, 0.9235, 0.8807], ["Ga", 0.1594, 0.3576, 0.8727], ["N", 0.8307, 0.3703, 0.7397], ["N", 0.1625, 0.8302, 0.6222], ["O", 0.056, 0.9483, 0.8027], ["O", 0.1534, 0.702, 0.9021], ["O", 0.3267, 0.1579, 0.7718]]}, "definitions": "The barrier for holes is the channel's valence edge less the insulator's, and that for electrons is the insulator's conduction edge less the channel's. By our own rule, the glass's valence edge passes over one filled level for every 20 anions, which in oxides usually puts it 0.2 to 0.7 eV under the highest, and with nitrogen can put it further. Its conduction edge passes over up to as many empty levels that are spread over fewer than ten atoms.", "run_times": ["r²SCAN and HSE06 on the channel's crystal (8 atoms): 8 s on 16 vCPUs (Intel Xeon).", "melt, quench and vibrations of the glass with PET-MAD, 6 runs (123 atoms): 1,243 to 2,451 s each on 4 vCPUs (AMD EPYC, Intel Xeon).", "r²SCAN relaxation of the glass in the DFT code, 6 runs (123 atoms): 199 to 1,903 s each on 16 vCPUs (AMD EPYC, Intel Xeon).", "levels of the glass in the DFT code, once with HSE06 and twice with dielectric-dependent PBE0, 6 runs (123 atoms): 546 to 1,422 s each on 16 vCPUs (AMD EPYC, Intel Xeon).", "melt and quench of the insulator on the channel with PET-MAD, 10 runs (297 atoms): 758 to 3,439 s each on 16 vCPUs (AMD EPYC, Intel Xeon).", "r²SCAN relaxation of the stack in the DFT code, 10 runs (393 atoms): 201 to 845 s each on 16 vCPUs (AMD EPYC, Intel Xeon)."]}